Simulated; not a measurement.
{"formula": "La3BeAlS7", "space_group": "P6_3", "property": "spin–orbit splittings at the band edges", "method": {"name": "r²SCAN with spin–orbit coupling", "program": "dft", "known_error": "In our tests on 11 semiconductors with no atom heavier than tellurium, r²SCAN's split-off energies were typically 5% under the measured ones (in Carrier and Wei, arXiv:cond-mat/0403409), while its gaps are usually too narrow, and its spin splittings have had only one test against measurement (Sakano et al., arXiv:1205.3005)."}, "notes": ["The bands, and so the gap, were made self-consistent with spin–orbit coupling, with no atom moved.", "The remaining notes are on the crystal's structure and ground state.", "The gap in r²SCAN is typically 20 to 30% too narrow, by our tests."], "structure": {"cell": {"a": 10.198, "c": 5.989}, "sites": [["La", "6c", 0.1411, 0.3916, 0], ["Be", "2b", "1/3", "2/3", 0.4126], ["Al", "2a", 0, 0, 0.2956], ["S", "2b", "1/3", "2/3", 0.7633], ["S", "6c", 0.0785, 0.2153, 0.5527], ["S", "6c", 0.1125, 0.5925, 0.2845]], "relaxed_in": "r²SCAN", "starting_structure": "a calculated one from the Materials Project"}, "values": {"r²SCAN_gap_without_the_coupling_eV": 2.53, "r²SCAN_gap_with_the_coupling_eV": 2.51, "valence_top_at": "Γ", "conduction_bottom_at": "K", "valence_split_off_energy_eV": 0.12, "valence_spin_splitting_meV": 0, "valence_spin_splitting_coefficient_α_eV_Å": 0.07, "conduction_spin_splitting_meV": 0}, "ground_state": {"method": "r²SCAN", "program": "dft", "energy_above_hull_meV_per_atom": 66, "magnetic_order": "none"}, "notes_on_the_results": {"notes": ["Without the coupling, the valence edge at Γ has three levels within 101 meV. With it, the second pair of levels there lies 69 meV lower than the first, and the third 174 meV lower. That fits one threefold level which the crystal field has split, with a split-off energy of 121 meV, though the levels' orbitals weren't examined.", "Without the coupling, the conduction edge isn't a threefold level that lies clear of the other bands, so it gets no split-off energy.", "Spins at the valence edge: the band's two branches lie within 1 meV of each other. Near Γ they part by 2αk, with a linear coefficient α of 0.07 eV Å across [0 0 1] and next to nothing along it. The spins mix Rashba's pattern with a radial one. Their component along any one axis makes up at most 48% of their squared length, with each direction of k weighted by its splitting squared. Rashba's pattern makes up 76% of the spins' squared length, with the same weights.", "Spins at the conduction edge: the band's two branches lie within 1 meV of each other. The edge is a valley away from the k-points at which time reversal makes them meet, so it has no linear coefficient. Of such points the band comes nearest to the edge at M, 143 meV higher, near which its branches part by 2αk, with α of 0.61 eV Å roughly along [0 1 0] and 0.07 across it.", "The remaining notes are on the crystal's structure and ground state.", "The crystal lies 66 meV per atom above another structure of this formula, one from the Materials Project in space group P6_3 too but with its atoms arranged differently."]}, "run_times": {"this_property": ["r²SCAN+SOC single point with band energies (24 atoms, 36 k-points, with a search for the band edges over many further k-points): 1.9 min on 16 vCPUs (AMD EPYC)."]}}